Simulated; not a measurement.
{"formula": "Co5(HPO4)2(PO4)2·4H2O", "space_group": "C2/c", "property": "band gap", "method": {"name": "HSE06, without phonons or spin–orbit coupling", "program": "dft", "known_error": "In our tests on 44 magnetic insulators of 3d metals, HSE06 missed the measured gap, mostly an edge of absorption, by 0.7 eV on average, and was usually too wide."}, "notes": ["The least direct gap is taken within one spin.", "Excitations within a partly filled d shell can absorb light far below this gap.", "Coordinates of k are in the reciprocal axes of the conventional cell.", "The remaining notes are on the crystal's structure and ground state.", "r²SCAN+U can choose the wrong magnetic order, or give one to a crystal that really has none."], "values": {"band_gap_eV": 4.82, "gap_type": "between opposite spins", "valence_top_at": "zone-boundary point k = (1, 0, 0)", "conduction_bottom_at": "Γ", "least_direct_gap_eV": 4.85, "least_direct_gap_at": "zone-boundary point k = (1, 0, 0)", "sizes_of_the_largest_moments_within_atomic_spheres_μB": {"Co": 2.65}}, "structure": {"cell": {"a": 17.268, "b": 8.925, "c": 9.293, "beta": 96.52}, "sites": [["Co", "4e", 0, 0.1007, 0.25], ["Co", "8f", 0.1751, 0.0232, 0.8697], ["Co", "8f", 0.1843, 0.4145, 0.8136], ["H", "8f", 0.0237, 0.2788, 0.0156], ["H", "8f", 0.0364, 0.4387, 0.8567], ["H", "8f", 0.067, 0.4121, 0.2809], ["H", "8f", 0.2018, 0.3726, 0.5229], ["H", "8f", 0.2357, 0.1493, 0.5905], ["P", "8f", 0.083, 0.1789, 0.592], ["P", "8f", 0.1611, 0.2598, 0.1286], ["O", "8f", 0.0103, 0.2855, 0.5809], ["O", "8f", 0.0743, 0.2656, 0.1605], ["O", "8f", 0.0781, 0.0657, 0.7134], ["O", "8f", 0.0805, 0.4943, 0.3494], ["O", "8f", 0.0836, 0.1044, 0.4433], ["O", "8f", 0.1563, 0.2739, 0.6334], ["O", "8f", 0.1643, 0.2334, 0.9646], ["O", "8f", 0.2024, 0.1299, 0.2159], ["O", "8f", 0.2033, 0.406, 0.1744], ["O", "8f", 0.2407, 0.4251, 0.469]], "relaxed_in": "r²SCAN+U (U = 2.3 eV on Co)", "starting_structure": "a calculated one from the Materials Project"}, "ground_state": {"method": "r²SCAN+U", "program": "dft", "energy_above_hull_meV_per_atom": 0, "band_gap_eV": 3.69, "magnetic_order": "ferrimagnetic"}, "notes_on_the_results": {"notes": ["The valence top is in the minority spin, and the conduction bottom in the other."]}, "run_times": {"this_property": ["HSE06 single point with band energies (78 atoms, 9 k-points, bands at 7 k-points, spin-polarised): 2.0 min on 32 vCPUs (AMD EPYC)."]}}